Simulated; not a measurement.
{"material": "amorphous Al₀.₇Si₀.₃O₁.₆₅ on monolayer WS₂", "family": "amorphous insulators on monolayer channels", "design": {"channel": "WS2", "host": "Al", "guest": "Si", "share": 0.3, "nitrogen": 0}, "what": "one periodic stack of amorphous Al₀.₇Si₀.₃O₁.₆₅ and monolayer WS₂, with two interfaces", "formula": "Al36W12H8O88S24Si15", "method": "A stack is periodic, with one perfect trigonal prismatic sheet of 12 formula units between the two faces of a film of the insulator. The film was melted and quenched alone by the learned potential PET-MAD, with every mass set to 25 u, and four hydrogens on each face, which extra anions balance (two H₂O in an oxide). Restraints kept it within 21 Å, the anions apart, and each hydrogen on an anion near its face. That potential, with D3's dispersion, laid the sheet on the film and set the stack's height. Then r²SCAN+rVV10 relaxed its atoms for up to about eight steps at Γ, and r²SCAN at one other k-point lined up the sheet and the film's middle by the potentials at their atoms. The insulator's edges are medians over 6 cells of the glass alone, which PET-MAD quenched and r²SCAN relaxed. They are from PBE0 with 1/ε∞ of exact exchange, in one snapshot of PET-MAD's zero-point and 300 K vibrations. The sheet is cut from the 2H crystal, as r²SCAN+rVV10 relaxes that. Its edges are the free sheet's in HSE06, each moved as spin–orbit coupling moves r²SCAN's. The code is our DFT code, but for the crystal, the spin–orbit shifts and the glass's ε∞, which are VASP's.", "check_against_measurements": {"summary": "This method failed its check, against 20 barriers for holes by photoemission on MoS₂ and WS₂ of one or more layers. A change of insulator was 1.31 eV off (root mean square), where 0.5 was allowed and predicting no change gives 1.28. The values were 1.0 eV off, and the worst, one each of TiO₂ and ZnO, 2.5 eV. Three changes of channel on silica were 0.95 eV off, against 0.57. Six conduction edges by internal photoemission were from 0.4 eV too low to 1.4 eV too high. These figures are from before hydrogen was tethered to the anions in the melt. The channel's gap, which the barrier for electrons subtracts, is unchecked, as are the density, the permittivity and the bonds.", "properties": {}}, "caveats": ["The barriers rest on the dipoles of the film's faces, which the potential and the assumed amount of hydrogen set, and the standard errors leave that out. The potential feels no long-range field, and nothing keeps a film unpolarised. So a stack's barriers are for the film's middle, between faces whose own can differ by 2 eV. An insulator that is grown on a sheet may meet it quite differently, and its screening of the sheet's gap isn't included.", "A stack has a gap if r²SCAN gives it over 0.3 eV at its one k-point. The others are averaged in, and the mean is unsound if they are the majority.", "By our own rule, a cell is partly crystallised if its cations' strongest Bragg peak is over half a perfect crystal's. Glassy ones have 0.15 to 0.4 of it, and some lie between.", "The hybrid's gaps of these glasses can miss those of real films by about 2 eV either way. Silica's is 9.9 eV against a measured 8.9 (Afanas'ev and Stesmans, 2000).", "The quick quench leaves defects in some films, such as molecules of water, or silicon with under four anions."], "against_photoemission": "This very pair wasn't compared. In the check's Al₂O₃ on monolayer WS₂, the barrier for holes is 0.32 eV above one group's measured value. This design may miss by another amount.", "this_stack": {"electron_barrier_ev": 1.278, "hole_barrier_ev": 4.499, "r2scan_gap_at_one_k_point_ev": 2.486}, "mean_of_all_stacks": {"electron_barrier_ev": 1.896, "hole_barrier_ev": 3.88, "percent_with_a_gap": 100.0}, "partly_crystallised": false, "strongest_bragg_peak_of_the_cations": 0.334, "closest_pair_across_without_hydrogen": {"atoms": "S–O", "angstrom": 2.93}, "hydrogens_on_no_anion": 0, "oxygens_with_two_or_more_hydrogens": 0, "silicons_with_under_four_anions": 0, "quench_ps": 13.8, "structure_from_learned_potential": {"lattice_angstrom": [[10.97, 0.0, 0.0], [-5.485, 9.5, 0.0], [0.0, 0.0, 26.9]], "sites_fractional": [["W", 0.1782, 0.6877, 0.0534], ["S", 0.8455, 0.3548, 0.9958], ["S", 0.8457, 0.3552, 0.112], ["W", 0.3454, 0.0215, 0.0533], ["S", 0.0121, 0.6886, 0.9957], ["S", 0.0126, 0.6884, 0.1119], ["W", 0.179, 0.1885, 0.0537], ["S", 0.8459, 0.8555, 0.9959], ["S", 0.8453, 0.8551, 0.1121], ["W", 0.3459, 0.5219, 0.054], ["S", 0.0127, 0.1878, 0.9956], ["S", 0.013, 0.1884, 0.112], ["W", 0.5129, 0.8554, 0.054], ["S", 0.1791, 0.5211, 0.9958], ["S", 0.1789, 0.5222, 0.1117], ["W", 0.5124, 0.3553, 0.0537], ["S", 0.1772, 0.0198, 0.9963], ["S", 0.1794, 0.0222, 0.1114], ["W", 0.679, 0.6887, 0.0538], ["S", 0.3459, 0.3556, 0.9961], ["S", 0.3457, 0.3547, 0.1119], ["W", 0.8455, 0.0218, 0.0542], ["S", 0.5124, 0.6889, 0.9957], ["S", 0.5126, 0.6888, 0.1119], ["W", 0.6792, 0.1882, 0.054], ["S", 0.3461, 0.855, 0.9956], ["S", 0.3441, 0.8551, 0.111], ["W", 0.8455, 0.5216, 0.0538], ["S", 0.5122, 0.1885, 0.9957], ["S", 0.5113, 0.1878, 0.1116], ["W", 0.0112, 0.8541, 0.0542], ["S", 0.6789, 0.5219, 0.9957], ["S", 0.6787, 0.5218, 0.1118], ["W", 0.012, 0.3544, 0.0538], ["S", 0.6798, 0.0223, 0.9963], ["S", 0.6784, 0.0215, 0.1122], ["Al", 0.0078, 0.8694, 0.4363], ["Al", 0.4818, 0.8698, 0.7502], ["Si", 0.2194, 0.4132, 0.6159], ["O", 0.6548, 0.0931, 0.3899], ["O", 0.1459, 0.7924, 0.3024], ["Si", 0.4433, 0.3112, 0.7568], ["O", 0.8036, 0.8835, 0.6789], ["O", 0.353, 0.9206, 0.7199], ["O", 0.8074, 0.2736, 0.5772], ["Al", 0.8008, 0.0921, 0.4221], ["Al", 0.0139, 0.3325, 0.3436], ["O", 0.5735, 0.0278, 0.5345], ["O", 0.0349, 0.009, 0.399], ["O", 0.6592, 0.46, 0.3862], ["Al", 0.9808, 0.2212, 0.6878], ["Si", 0.2613, 0.8355, 0.456], ["O", 0.3515, 0.2709, 0.7071], ["O", 0.3933, 0.1529, 0.5553], ["O", 0.4825, 0.854, 0.2065], ["O", 0.5334, 0.1819, 0.4564], ["O", 0.9692, 0.9003, 0.4957], ["O", 0.647, 0.0857, 0.7593], ["O", 0.2976, 0.9308, 0.5082], ["O", 0.5485, 0.9039, 0.6848], ["Al", 0.2216, 0.1148, 0.6805], ["Al", 0.959, 0.9763, 0.7231], ["O", 0.8416, 0.7057, 0.4203], ["O", 0.4313, 0.71, 0.535], ["Si", 0.9014, 0.6753, 0.7708], ["O", 0.7757, 0.5775, 0.8087], ["Al", 0.7023, 0.5631, 0.5611], ["O", 0.0911, 0.8178, 0.5823], ["O", 0.022, 0.4245, 0.5074], ["O", 0.5703, 0.154, 0.6595], ["Al", 0.9937, 0.4118, 0.5783], ["O", 0.1263, 0.6663, 0.6955], ["Si", 0.8202, 0.5467, 0.4002], ["O", 0.6093, 0.8029, 0.7644], ["Al", 0.7583, 0.1241, 0.5386], ["Al", 0.1715, 0.834, 0.726], ["O", 0.3754, 0.8887, 0.6025], ["O", 0.816, 0.6744, 0.6128], ["O", 0.7008, 0.8412, 0.2492], ["Al", 0.2643, 0.9583, 0.5789], ["O", 0.8773, 0.6667, 0.707], ["O", 0.5566, 0.6202, 0.4464], ["O", 0.9234, 0.1052, 0.7493], ["Al", 0.2158, 0.5683, 0.706], ["Al", 0.656, 0.2213, 0.7193], ["O", 0.7054, 0.74, 0.5281], ["O", 0.92, 0.5174, 0.757], ["O", 0.5617, 0.9218, 0.8922], ["O", 0.3995, 0.9275, 0.4206], ["O", 0.1287, 0.819, 0.4261], ["Si", 0.6192, 0.5359, 0.8292], ["O", 0.3222, 0.4872, 0.4821], ["O", 0.8662, 0.4634, 0.4398], ["O", 0.2916, 0.515, 0.6615], ["Al", 0.0462, 0.85, 0.2737], ["Al", 0.4708, 0.6009, 0.3296], ["Al", 0.5001, 0.865, 0.5699], ["O", 0.4441, 0.6867, 0.2822], ["O", 0.9594, 0.2871, 0.4117], ["O", 0.0604, 0.4009, 0.7277], ["Al", 0.7591, 0.7036, 0.6708], ["O", 0.9166, 0.588, 0.3519], ["O", 0.8898, 0.2944, 0.8079], ["Si", 0.9986, 0.4372, 0.7816], ["O", 0.5541, 0.4051, 0.8658], ["O", 0.3803, 0.848, 0.8068], ["O", 0.1226, 0.5098, 0.3369], ["O", 0.7966, 0.1956, 0.4771], ["O", 0.797, 0.364, 0.68], ["Si", 0.3914, 0.4908, 0.4283], ["O", 0.5063, 0.4882, 0.7775], ["O", 0.192, 0.505, 0.5724], ["Al", 0.5077, 0.6305, 0.7365], ["O", 0.2297, 0.6822, 0.4697], ["O", 0.6241, 0.3888, 0.5972], ["O", 0.0886, 0.2213, 0.3341], ["Si", 0.9939, 0.0605, 0.3498], ["O", 0.6422, 0.6842, 0.8488], ["Al", 0.1969, 0.7304, 0.8261], ["Al", 0.9365, 0.5397, 0.6882], ["O", 0.5248, 0.4858, 0.541], ["O", 0.5867, 0.3091, 0.7502], ["Si", 0.7022, 0.9534, 0.6592], ["O", 0.1114, 0.9531, 0.7163], ["O", 0.3821, 0.3451, 0.4168], ["O", 0.3694, 0.5674, 0.3821], ["O", 0.2852, 0.1833, 0.9066], ["Al", 0.8051, 0.1202, 0.7889], ["O", 0.3489, 0.215, 0.8017], ["Si", 0.9532, 0.6707, 0.5838], ["O", 0.773, 0.9912, 0.836], ["Al", 0.7002, 0.2949, 0.6236], ["O", 0.3658, 0.6641, 0.7403], ["O", 0.2888, 0.0362, 0.6403], ["O", 0.876, 0.8264, 0.7735], ["O", 0.5874, 0.6081, 0.6853], ["O", 0.2935, 0.3252, 0.5999], ["O", 0.8538, 0.263, 0.3131], ["O", 0.2383, 0.8151, 0.883], ["O", 0.7582, 0.909, 0.4486], ["O", 0.6609, 0.7198, 0.347], ["O", 0.0462, 0.3254, 0.6281], ["O", 0.8308, 0.0334, 0.361], ["Al", 0.78, 0.7982, 0.2943], ["O", 0.1281, 0.5516, 0.8136], ["Al", 0.7015, 0.7439, 0.4118], ["Al", 0.7343, 0.8263, 0.8088], ["O", 0.0778, 0.7642, 0.7851], ["O", 0.6514, 0.904, 0.6029], ["Al", 0.464, 0.0912, 0.5097], ["O", 0.1065, 0.938, 0.219], ["O", 0.4556, 0.4254, 0.3184], ["O", 0.9604, 0.9386, 0.3068], ["O", 0.9697, 0.5462, 0.6148], ["O", 0.5883, 0.9727, 0.2929], ["Si", 0.8249, 0.8962, 0.5068], ["O", 0.8475, 0.0323, 0.5356], ["Al", 0.5198, 0.6261, 0.5113], ["Si", 0.9187, 0.358, 0.459], ["O", 0.859, 0.6995, 0.2719], ["O", 0.8051, 0.1202, 0.6659], ["Al", 0.4247, 0.9818, 0.6603], ["Al", 0.7225, 0.0991, 0.3266], ["Al", 0.4894, 0.3337, 0.3718], ["Si", 0.5526, 0.8393, 0.2581], ["O", 0.0682, 0.1259, 0.6769], ["Al", 0.4144, 0.9243, 0.8676], ["Al", 0.2415, 0.5717, 0.5111], ["O", 0.4851, 0.1137, 0.8684], ["Al", 0.4427, 0.3248, 0.5767], ["Al", 0.4115, 0.2326, 0.8616], ["O", 0.862, 0.5906, 0.5353], ["Si", 0.5074, 0.0922, 0.4058], ["O", 0.4665, 0.1664, 0.3627], ["Al", 0.0875, 0.6412, 0.3342], ["H", 0.3639, 0.3634, 0.304], ["H", 0.8527, 0.6271, 0.295], ["H", 0.4012, 0.7674, 0.1966], ["H", 0.1921, 0.947, 0.2061], ["H", 0.6938, 0.9696, 0.8612], ["H", 0.5495, 0.8415, 0.9108], ["H", 0.5825, 0.1639, 0.8784], ["H", 0.2069, 0.0892, 0.9054]]}, "structure_after_r2scan": {"lattice_angstrom": [[10.97, 0.0, 0.0], [-5.485, 9.5, 0.0], [0.0, 0.0, 26.9]], "sites_fractional": [["W", 0.2078, 0.727, 0.0519], ["S", 0.8753, 0.3938, 0.9941], ["S", 0.8755, 0.3938, 0.1109], ["W", 0.3751, 0.0607, 0.0521], ["S", 0.0409, 0.727, 0.994], ["S", 0.0419, 0.7264, 0.111], ["W", 0.2088, 0.2274, 0.0523], ["S", 0.8758, 0.8944, 0.9943], ["S", 0.8746, 0.8933, 0.1112], ["W", 0.3752, 0.5605, 0.0522], ["S", 0.0419, 0.2268, 0.9941], ["S", 0.0425, 0.2276, 0.1109], ["W", 0.5423, 0.8944, 0.0526], ["S", 0.2082, 0.5602, 0.9938], ["S", 0.2089, 0.5612, 0.1106], ["W", 0.5419, 0.3945, 0.0522], ["S", 0.2067, 0.0586, 0.9947], ["S", 0.2093, 0.061, 0.1106], ["W", 0.7089, 0.7274, 0.0523], ["S", 0.3751, 0.3942, 0.994], ["S", 0.3754, 0.3943, 0.1107], ["W", 0.8756, 0.0607, 0.0529], ["S", 0.5422, 0.7276, 0.994], ["S", 0.5422, 0.7271, 0.1104], ["W", 0.7089, 0.2273, 0.0527], ["S", 0.3754, 0.8941, 0.994], ["S", 0.3741, 0.8941, 0.11], ["W", 0.8751, 0.5604, 0.0525], ["S", 0.5425, 0.2278, 0.994], ["S", 0.5415, 0.2274, 0.1106], ["W", 0.0412, 0.8929, 0.053], ["S", 0.7089, 0.5609, 0.9939], ["S", 0.7083, 0.5606, 0.1108], ["W", 0.042, 0.3937, 0.0524], ["S", 0.7099, 0.0615, 0.9946], ["S", 0.7083, 0.0604, 0.1112], ["Al", 0.0012, 0.8608, 0.4379], ["Al", 0.4764, 0.8617, 0.7514], ["Si", 0.213, 0.4022, 0.6163], ["O", 0.6495, 0.082, 0.392], ["O", 0.1319, 0.7703, 0.2946], ["Si", 0.4394, 0.3032, 0.7562], ["O", 0.7985, 0.8727, 0.6797], ["O", 0.347, 0.9109, 0.7206], ["O", 0.8016, 0.2648, 0.5774], ["Al", 0.7957, 0.0807, 0.423], ["Al", 0.0045, 0.3178, 0.3425], ["O", 0.5696, 0.0168, 0.5358], ["O", 0.0252, 0.0011, 0.4017], ["O", 0.6559, 0.4488, 0.3882], ["Al", 0.9725, 0.2092, 0.6879], ["Si", 0.2558, 0.8263, 0.4573], ["O", 0.3477, 0.2621, 0.7062], ["O", 0.389, 0.1425, 0.5566], ["O", 0.4784, 0.8518, 0.2085], ["O", 0.5281, 0.1714, 0.4579], ["O", 0.9614, 0.8884, 0.4975], ["O", 0.6406, 0.0766, 0.7597], ["O", 0.294, 0.9202, 0.5098], ["O", 0.5431, 0.8945, 0.6856], ["Al", 0.2155, 0.1043, 0.6813], ["Al", 0.953, 0.9663, 0.724], ["O", 0.8368, 0.6964, 0.4208], ["O", 0.4244, 0.6995, 0.5347], ["Si", 0.895, 0.6651, 0.7715], ["O", 0.7689, 0.5669, 0.809], ["Al", 0.6957, 0.5538, 0.5612], ["O", 0.0855, 0.806, 0.5826], ["O", 0.0174, 0.4138, 0.5078], ["O", 0.5645, 0.144, 0.66], ["Al", 0.988, 0.4019, 0.5789], ["O", 0.1203, 0.6565, 0.6962], ["Si", 0.8179, 0.5387, 0.4006], ["O", 0.6036, 0.7944, 0.7649], ["Al", 0.7541, 0.1157, 0.5392], ["Al", 0.1655, 0.8241, 0.7269], ["O", 0.371, 0.8785, 0.6034], ["O", 0.8101, 0.6646, 0.6132], ["O", 0.697, 0.8437, 0.2522], ["Al", 0.2586, 0.9469, 0.5802], ["O", 0.8714, 0.6561, 0.7075], ["O", 0.5504, 0.6096, 0.4466], ["O", 0.914, 0.0941, 0.7489], ["Al", 0.2099, 0.5586, 0.7065], ["Al", 0.6503, 0.2119, 0.7199], ["O", 0.6977, 0.7273, 0.5286], ["O", 0.9131, 0.5065, 0.7577], ["O", 0.5564, 0.9209, 0.8918], ["O", 0.3954, 0.9167, 0.4223], ["O", 0.1266, 0.8176, 0.4277], ["Si", 0.6122, 0.5258, 0.8295], ["O", 0.3155, 0.4772, 0.4816], ["O", 0.8661, 0.4567, 0.4401], ["O", 0.2843, 0.5036, 0.6621], ["Al", 0.0345, 0.838, 0.271], ["Al", 0.4638, 0.5879, 0.3291], ["Al", 0.4944, 0.8527, 0.5708], ["O", 0.4389, 0.6729, 0.2811], ["O", 0.9541, 0.2762, 0.4116], ["O", 0.0521, 0.3906, 0.7268], ["Al", 0.7531, 0.6928, 0.6717], ["O", 0.9137, 0.5804, 0.3523], ["O", 0.8854, 0.2842, 0.808], ["Si", 0.9927, 0.4265, 0.7815], ["O", 0.5459, 0.3941, 0.8652], ["O", 0.3749, 0.8422, 0.8079], ["O", 0.1136, 0.494, 0.3335], ["O", 0.7932, 0.186, 0.4777], ["O", 0.7923, 0.3531, 0.6803], ["Si", 0.3861, 0.4803, 0.4282], ["O", 0.4996, 0.4787, 0.7773], ["O", 0.1866, 0.4947, 0.5727], ["Al", 0.5015, 0.6222, 0.7372], ["O", 0.2194, 0.6711, 0.4706], ["O", 0.6189, 0.3796, 0.5978], ["O", 0.077, 0.2057, 0.3338], ["Si", 0.9847, 0.0465, 0.3509], ["O", 0.6353, 0.6739, 0.8488], ["Al", 0.1915, 0.7179, 0.8268], ["Al", 0.9309, 0.5287, 0.6893], ["O", 0.5177, 0.4743, 0.5413], ["O", 0.5848, 0.3053, 0.749], ["Si", 0.6957, 0.9403, 0.6596], ["O", 0.1052, 0.9431, 0.7173], ["O", 0.3788, 0.3354, 0.4166], ["O", 0.3627, 0.555, 0.3815], ["O", 0.2649, 0.2121, 0.9007], ["Al", 0.7981, 0.11, 0.7899], ["O", 0.3445, 0.2025, 0.8], ["Si", 0.9466, 0.6596, 0.5843], ["O", 0.7661, 0.9814, 0.8367], ["Al", 0.6944, 0.285, 0.6243], ["O", 0.3598, 0.6556, 0.7408], ["O", 0.2816, 0.0239, 0.6414], ["O", 0.8696, 0.8162, 0.7741], ["O", 0.5811, 0.5997, 0.6859], ["O", 0.2872, 0.3145, 0.6], ["O", 0.8417, 0.248, 0.3142], ["O", 0.2286, 0.7958, 0.8843], ["O", 0.7513, 0.8976, 0.4498], ["O", 0.6532, 0.708, 0.3477], ["O", 0.0395, 0.314, 0.6279], ["O", 0.821, 0.0185, 0.3618], ["Al", 0.7715, 0.7889, 0.2951], ["O", 0.1249, 0.541, 0.8123], ["Al", 0.6958, 0.7334, 0.4121], ["Al", 0.7277, 0.8169, 0.8098], ["O", 0.0714, 0.7529, 0.7856], ["O", 0.6422, 0.8831, 0.6041], ["Al", 0.4597, 0.0805, 0.5113], ["O", 0.0866, 0.9446, 0.2208], ["O", 0.4613, 0.4189, 0.3183], ["O", 0.9521, 0.9206, 0.31], ["O", 0.9637, 0.5356, 0.6152], ["O", 0.5701, 0.9557, 0.2979], ["Si", 0.8171, 0.8846, 0.5081], ["O", 0.8395, 0.0206, 0.5371], ["Al", 0.5117, 0.614, 0.5115], ["Si", 0.9148, 0.348, 0.4589], ["O", 0.8455, 0.6903, 0.2685], ["O", 0.799, 0.1076, 0.6642], ["Al", 0.4195, 0.9713, 0.6612], ["Al", 0.712, 0.0839, 0.328], ["Al", 0.487, 0.3235, 0.3722], ["Si", 0.5434, 0.8307, 0.2597], ["O", 0.0633, 0.1169, 0.6778], ["Al", 0.4025, 0.9151, 0.8698], ["Al", 0.2342, 0.5606, 0.5113], ["O", 0.4554, 0.1008, 0.8757], ["Al", 0.4372, 0.3144, 0.5776], ["Al", 0.3946, 0.2271, 0.8618], ["O", 0.8552, 0.5795, 0.5357], ["Si", 0.5028, 0.0816, 0.4073], ["O", 0.4627, 0.1555, 0.3638], ["Al", 0.0754, 0.6227, 0.3282], ["H", 0.3977, 0.3613, 0.2923], ["H", 0.8318, 0.6076, 0.2863], ["H", 0.3906, 0.7728, 0.1981], ["H", 0.1539, 0.9497, 0.197], ["H", 0.6862, 0.962, 0.8619], ["H", 0.5485, 0.8506, 0.9152], ["H", 0.5363, 0.1452, 0.8976], ["H", 0.1704, 0.1348, 0.8985]]}, "definitions": "The barrier for holes is the channel's valence edge less the insulator's, and that for electrons is the insulator's conduction edge less the channel's. By our own rule, the glass's valence edge passes over one filled level for every 20 anions, which in oxides usually puts it 0.2 to 0.7 eV under the highest, and with nitrogen can put it further. Its conduction edge passes over up to as many empty levels that are spread over fewer than ten atoms.", "run_times": ["r²SCAN and HSE06 on the channel in our DFT code, 2 runs (3 to 12 atoms): 22 to 28 s each on 16 vCPUs (AMD EPYC, Intel Xeon).", "melt, quench and vibrations of the glass with PET-MAD, 6 runs (122 atoms): 1,939 to 2,261 s each on 4 vCPUs (AMD EPYC, Intel Xeon).", "r²SCAN relaxation of the glass in our DFT code, 6 runs (122 atoms): 97 to 336 s each on 16 vCPUs (AMD EPYC, Intel Xeon).", "levels of the glass in our DFT code, once with HSE06 and twice with dielectric-dependent PBE0, 6 runs (122 atoms): 254 to 381 s each on 16 vCPUs (Intel Xeon).", "melt and quench of the film with PET-MAD, 16 runs (147 atoms): 2,359 to 2,968 s each on 4 vCPUs (AMD EPYC).", "relaxation of the sheet on the film with PET-MAD and D3, 16 runs (183 atoms): 228 to 1,044 s each on 4 vCPUs (AMD EPYC, Intel Xeon).", "r²SCAN+rVV10 relaxation of the stack in our DFT code, 16 runs (183 atoms): 60 to 140 s each on 16 vCPUs (AMD EPYC, Intel Xeon)."]}